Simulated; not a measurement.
{"material": "Au₃Zn on β-Ga₂O₃(100)", "family": "contacts to zinc oxide and gallium oxide", "design": {"semiconductor": "beta-Ga2O3", "face": "(100)", "contact": "Au3Zn"}, "name": "Au₃Zn on β-Ga₂O₃(100)", "semiconductor": "beta-Ga2O3", "semiconductor_face": "(100)", "contact": "Au3Zn", "contact_structure": "relaxed from COD 1510522", "contact_space_group": "Cmce", "spin": "none, so any magnetic order is left out", "terminating_element": null, "segregated_element": null, "method": "Periodic cells of alternating semiconductor and contact, each with two interfaces and its own orientation of the contact, which takes the strain. The learned potential PET-MAD chose each cell's endings and arrangement. The DFT code then relaxed all but the semiconductor's middle in r²SCAN (PAW, 480 eV). A barrier joins r²SCAN's Fermi level to the bulk's HSE06 band edges through the electrostatic potential in that middle. It and the interface energy are means of the cell's two interfaces. The interface energy is against the bulk semiconductor and the strained contact, whose strain energy is the learned potential's, at the chemical potentials given, which are in the middle of any range that is left free, and against the pure element for any added atoms. That with no reservoir has each cell at the potentials that favour it least, of those that the two crystals allow. A relaxation has settled once its forces are under 0.12 eV/Å and the next step promises under 0.03 eV, or once they are under 0.35 eV/Å and two steps have gained under 0.03 eV.", "check_against_measurements": {"summary": "This method failed its comparison with measurements on such contacts. Against published electron barriers of 28 contacts on ZnO and β-Ga₂O₃, it was 0.57 eV off (root mean square), and 0.28 eV too low on average. The difference between two contacts was 0.75 eV off, which is worse than the 0.25 eV of predicting none, as it makes barriers vary with the metal far more than measured ones do. Compounds and interface energies are unchecked. That comparison came before the search was made to favour stoichiometric faces, and a rerun of most of its cases was still worse than predicting none. The calculated gaps of ZnO and β-Ga₂O₃ are only 2.50 and 4.19 eV, against a measured 3.35 (as quoted in Allen's thesis, University of Canterbury, 2008) and 4.88 (as quoted by Mock et al., Physical Review B 96, 245205, 2017), so hole barriers are probably too low. So these values are this method's, and aren't known to be a real contact's.", "properties": {}}, "notes": ["every interface is clean and at 0 K; the search lets the outer 3 to 4 Å of each crystal mix, which for a reactive metal can take up most or all of the contact, as that may be only 11 Å thick", "the search is short and can miss the lowest arrangement, and the barriers have no image lowering or band bending", "the k-mesh is shifted to leave out the zone's centre, so states at a band's very edge aren't sampled; a negative barrier means that the Fermi level lies in the band, and its size is rough", "in choosing the cells, any more or less O than a stoichiometric face has was priced at whichever end of the semiconductor's range of chemical potentials favours it least"], "caution": "Some of these results are doubtful; see the notes after them.", "electron_barrier_eV": 0.59, "hole_barrier_eV": 3.6, "hse06_band_gap_eV": 4.19, "interface_energy_J_per_m2": 1.32, "interface_energy_with_no_reservoir_J_per_m2": 1.38, "values_are": "means over the cells", "cells_without_a_result": 0, "barrier_standard_error_eV": 0.19, "barrier_standard_error_is": "from the 0.27 eV by which such a contact's cells usually scatter", "chemical_potentials_against_the_elements_eV": {"Ga": -2.61, "O": -1.74, "Au": -0.1, "Zn": -0.31}, "cells": [{"contact_face": "(310)", "contact_strains_percent": [2.8, 2.2], "area_angstrom2": 70.6, "formula": "Au38Ga64O96Zn15", "electron_barrier_eV": 0.53, "hole_barrier_eV": 3.65, "interface_energy_J_per_m2": 1.35, "rough_electron_barriers_at_the_semiconductors_upper_and_lower_faces_from_the_field_in_its_middle_eV": [0.34, 0.73], "k_mesh": [6, 2, 1], "largest_force_eV_per_angstrom": 0.054, "relaxation_settled": true, "thickest_mixed_layer_angstrom": 0.0, "contact_atoms": 53, "contact_atoms_over_3.6_angstrom_from_the_semiconductors": 36, "structure_from_the_learned_potential": {"lattice_angstrom": [[0.0, 5.808, 0.0], [-12.153, 0.0, 0.0], [4.827, 0.46, 38.38]], "species": ["Au", "Zn", "Au", "Au", "Zn", "Au", "Au", "Au", "Au", "Zn", "Au", "Au", "Zn", "O", "O", "O", "O", "O", "Ga", "O", "O", "O", "Ga", "Ga", "Ga", "Ga", "Ga", "Ga", "Ga", "O", "O", "O", "O", "O", "O", "O", "O", "Ga", "Ga", "Ga", "Ga", "Ga", "Ga", "Ga", "Ga", "O", "O", "O", "O", "O", "O", "O", "O", "O", "O", "O", "O", "O", "O", "O", "O", "Ga", "Ga", "Ga", "Ga", "Ga", "Ga", "Ga", "Ga", "O", "O", "O", "O", "O", "O", "O", "O", "Ga", "Ga", "Ga", "Ga", "Ga", "Ga", "Ga", "Ga", "O", "O", "O", "O", "O", "O", "O", "O", "O", "O", "O", "O", "O", "O", "O", "O", "Ga", "Ga", "Ga", "Ga", "Ga", "Ga", "Ga", "Ga", "O", "O", "O", "O", "O", "O", "O", "O", "Ga", "Ga", "Ga", "Ga", "Ga", "Ga", "Ga", "Ga", "O", "O", "O", "O", "O", "O", "O", "O", "O", "O", "O", "O", "O", "O", "O", "O", "Ga", "Ga", "Ga", "Ga", "Ga", "Ga", "Ga", "Ga", "O", "O", "O", "O", "O", "O", "O", "O", "Ga", "Ga", "Ga", "Ga", "Ga", "Ga", "Ga", "O", "O", "O", "O", "O", "Ga", "O", "O", "O", "Zn", "Zn", "Au", "Au", "Au", "Zn", "Au", "Au", "Au", "Au", "Zn", "Au", "Zn", "Au", "Au", "Au", "Au", "Zn", "Au", "Au", "Zn", "Au", "Au", "Au", "Au", "Zn", "Au", "Au", "Zn", "Au", "Au", "Au", "Au", "Zn", "Au", "Au", "Zn", "Au", "Au", "Au"], "cartesian_positions_angstrom": [[-3.133, 4.696, -16.074], [-3.273, 1.809, -15.7], [-5.436, 3.224, -15.019], [-5.476, 0.431, -14.936], [-7.767, 1.91, -14.653], [-7.643, 4.668, -14.23], [-10.05, 3.374, -14.25], [-9.886, 0.415, -14.162], [-0.119, 1.777, -13.962], [-0.12, 4.952, -13.866], [-2.497, 0.386, -13.658], [-2.393, 3.311, -13.673], [-4.571, 4.696, -13.065], [-4.639, 4.321, -11.114], [-7.603, 1.667, -11.017], [-4.574, 1.746, -11.008], [-7.608, 4.195, -10.988], [-10.614, 1.647, -10.991], [-2.979, 2.876, -10.802], [-10.635, 4.18, -10.986], [-1.485, 4.17, -10.958], [-1.478, 1.625, -10.946], [-6.135, 2.931, -10.717], [-9.121, 2.922, -10.729], [-12.114, 2.888, -10.71], [-7.606, 0.033, -10.093], [-4.574, 0.114, -10.062], [-10.624, 0.011, -10.074], [-1.505, -0.007, -10.035], [-3.056, 0.049, -9.049], [-6.087, 0.071, -9.044], [-9.108, 0.04, -9.033], [-12.134, 0.03, -9.018], [-3.05, 2.933, -8.898], [-6.071, 2.935, -8.848], [-9.111, 2.903, -8.838], [-12.143, 2.894, -8.829], [-1.532, 2.938, -7.829], [-4.546, 2.952, -7.815], [-7.594, 2.946, -7.8], [-10.626, 2.936, -7.79], [-3.04, 5.767, -7.05], [-6.078, 5.768, -7.053], [-9.114, 5.76, -7.053], [0.003, 5.75, -7.05], [-1.531, 4.56, -7.003], [-4.557, 4.568, -6.988], [-7.589, 4.566, -6.978], [-10.627, 4.554, -6.964], [-1.532, 1.341, -6.898], [-4.554, 1.35, -6.898], [-7.588, 1.343, -6.886], [-10.63, 1.333, -6.877], [-3.039, 0.156, -5.062], [-0.009, 0.155, -5.063], [-9.11, 0.157, -5.057], [-6.07, 0.158, -5.061], [-3.038, 2.77, -4.931], [0.0, 2.77, -4.931], [-9.115, 2.77, -4.931], [-6.076, 2.77, -4.931], [-1.519, 1.561, -4.864], [-10.634, 1.561, -4.864], [-7.596, 1.561, -4.864], [-4.557, 1.561, -4.864], [-3.038, 4.38, -4.054], [0.0, 4.38, -4.054], [-9.115, 4.38, -4.054], [-6.076, 4.38, -4.054], [-1.519, 4.423, -3.02], [-10.634, 4.423, -3.02], [-7.596, 4.423, -3.02], [-4.557, 4.423, -3.02], [-1.519, 1.426, -2.931], [-10.634, 1.426, -2.931], [-7.596, 1.426, -2.931], [-4.557, 1.426, -2.931], [0.0, 1.469, -1.897], [-9.115, 1.469, -1.897], [-6.076, 1.469, -1.897], [-3.038, 1.469, -1.897], [-1.519, 4.288, -1.087], [-10.634, 4.288, -1.087], [-7.596, 4.288, -1.087], [-4.557, 4.288, -1.087], [0.0, 3.079, -1.02], [-9.115, 3.079, -1.02], [-6.076, 3.079, -1.02], [-3.038, 3.079, -1.02], [0.0, 5.69, -0.913], [-9.115, 5.69, -0.913], [-6.076, 5.69, -0.913], [-3.038, 5.69, -0.913], [-1.519, 4.504, 0.913], [-10.634, 4.504, 0.913], [-7.596, 4.504, 0.913], [-4.557, 4.504, 0.913], [-1.519, 1.308, 1.02], [-10.634, 1.308, 1.02], [-7.596, 1.308, 1.02], [-4.557, 1.308, 1.02], [0.0, 0.099, 1.087], [-9.115, 0.099, 1.087], [-6.076, 0.099, 1.087], [-3.038, 0.099, 1.087], [-1.519, 2.918, 1.897], [-10.634, 2.918, 1.897], [-7.596, 2.918, 1.897], [-4.557, 2.918, 1.897], [0.0, 2.961, 2.931], [-9.115, 2.961, 2.931], [-6.076, 2.961, 2.931], [-3.038, 2.961, 2.931], [0.0, 5.772, 3.02], [-9.115, 5.772, 3.02], [-6.076, 5.772, 3.02], [-3.038, 5.772, 3.02], [-10.634, 0.006, 4.054], [-7.596, 0.006, 4.054], [-4.557, 0.006, 4.054], [-1.519, 0.006, 4.054], [0.0, 2.826, 4.864], [-9.115, 2.826, 4.864], [-6.076, 2.826, 4.864], [-3.038, 2.826, 4.864], [-10.634, 1.616, 4.931], [-7.596, 1.616, 4.931], [-4.557, 1.616, 4.931], [-1.519, 1.616, 4.931], [-10.63, 4.233, 5.073], [-7.598, 4.232, 5.069], [-4.565, 4.233, 5.068], [-1.513, 4.235, 5.076], [-3.047, 3.052, 6.889], [-6.086, 3.045, 6.9], [-9.11, 3.036, 6.908], [-12.139, 3.041, 6.908], [-3.048, 5.644, 6.993], [-6.086, 5.627, 7.023], [-9.111, 5.628, 7.011], [-12.141, 5.635, 7.029], [-1.521, 4.444, 7.051], [-4.555, 4.436, 7.045], [-7.6, 4.426, 7.045], [-10.634, 4.427, 7.053], [-6.079, 1.45, 7.816], [-3.043, 1.457, 7.814], [-9.12, 1.44, 7.828], [-12.14, 1.452, 7.85], [-1.53, 1.487, 8.857], [-4.568, 1.5, 8.871], [-7.596, 1.472, 8.888], [-10.613, 1.453, 8.912], [-1.533, 4.333, 9.02], [-4.559, 4.342, 9.039], [-7.599, 4.312, 9.056], [-10.611, 4.316, 9.054], [-0.01, 4.376, 10.038], [-3.034, 4.35, 10.074], [-6.071, 4.412, 10.049], [-9.109, 4.253, 10.084], [-7.592, 1.423, 10.751], [-1.544, 1.48, 10.749], [-4.505, 1.423, 10.755], [-0.024, 0.201, 10.942], [-0.034, 2.752, 10.96], [-6.071, 0.241, 10.984], [-3.022, 0.172, 10.992], [-3.061, 2.721, 11.002], [-10.702, 1.488, 10.815], [-9.101, 2.622, 11.044], [-6.069, 2.82, 11.118], [-9.058, 5.836, 11.156], [-5.663, 3.272, 13.044], [-9.321, 5.343, 13.098], [-11.514, 0.952, 13.658], [-11.577, 3.802, 13.651], [-1.853, 2.233, 14.001], [-1.538, 5.3, 14.01], [-4.513, 1.201, 14.134], [-6.69, 5.201, 14.427], [-3.823, 4.243, 14.56], [-9.04, 3.68, 15.059], [-6.845, 2.102, 15.01], [-9.183, 0.845, 15.321], [-11.506, 2.434, 15.882], [-11.754, 5.274, 16.145], [-2.487, 0.476, 16.267], [-1.825, 3.439, 16.671], [-4.509, 2.4, 16.812], [-4.787, 5.167, 16.938], [-7.058, 3.701, 17.19], [-7.062, 0.784, 17.265], [-9.438, 5.079, 17.562], [-9.623, 2.339, 17.734], [-0.383, 1.358, 18.076], [-11.862, 4.121, 18.69], [-2.409, 5.221, 18.886], [-2.695, 2.341, 19.012], [-5.016, 3.796, 19.345], [-4.977, 0.826, 19.261], [-7.319, 2.298, 19.567], [-7.648, 5.166, 19.638], [-10.389, 0.49, 19.761], [-9.701, 3.241, 20.39], [-0.399, 2.286, 20.775], [-0.609, 5.275, 20.967], [-2.927, 3.782, 21.358], [-2.916, 0.89, 21.405], [-5.226, 5.265, 21.727], [-5.559, 2.196, 21.7], [-8.244, 1.126, 21.794], [-7.6, 4.152, 22.235]]}, "structure_relaxed_in_r2scan": {"lattice_angstrom": [[0.0, 5.808, 0.0], [-12.153, 0.0, 0.0], [4.846, 0.533, 38.186]], "species": ["Au", "Zn", "Au", "Au", "Zn", "Au", "Au", "Au", "Au", "Zn", "Au", "Au", "Zn", "O", "O", "O", "O", "O", "Ga", "O", "O", "O", "Ga", "Ga", "Ga", "Ga", "Ga", "Ga", "Ga", "O", "O", "O", "O", "O", "O", "O", "O", "Ga", "Ga", "Ga", "Ga", "Ga", "Ga", "Ga", "Ga", "O", "O", "O", "O", "O", "O", "O", "O", "O", "O", "O", "O", "O", "O", "O", "O", "Ga", "Ga", "Ga", "Ga", "Ga", "Ga", "Ga", "Ga", "O", "O", "O", "O", "O", "O", "O", "O", "Ga", "Ga", "Ga", "Ga", "Ga", "Ga", "Ga", "Ga", "O", "O", "O", "O", "O", "O", "O", "O", "O", "O", "O", "O", "O", "O", "O", "O", "Ga", "Ga", "Ga", "Ga", "Ga", "Ga", "Ga", "Ga", "O", "O", "O", "O", "O", "O", "O", "O", "Ga", "Ga", "Ga", "Ga", "Ga", "Ga", "Ga", "Ga", "O", "O", "O", "O", "O", "O", "O", "O", "O", "O", "O", "O", "O", "O", "O", "O", "Ga", "Ga", "Ga", "Ga", "Ga", "Ga", "Ga", "Ga", "O", "O", "O", "O", "O", "O", "O", "O", "Ga", "Ga", "Ga", "Ga", "Ga", "Ga", "Ga", "O", "O", "O", "O", "O", "Ga", "O", "O", "O", "Zn", "Zn", "Au", "Au", "Au", "Zn", "Au", "Au", "Au", "Au", "Zn", "Au", "Zn", "Au", "Au", "Au", "Au", "Zn", "Au", "Au", "Zn", "Au", "Au", "Au", "Au", "Zn", "Au", "Au", "Zn", "Au", "Au", "Au", "Au", "Zn", "Au", "Au", "Zn", "Au", "Au", "Au"], "cartesian_positions_angstrom": [[-3.18, 4.657, -15.98], [-3.368, 1.735, -15.59], [-5.533, 3.194, -14.985], [-5.582, 0.39, -14.919], [-7.824, 1.86, -14.493], [-7.725, 4.646, -14.192], [-10.08, 3.308, -14.107], [-9.988, 0.363, -14.062], [-0.184, 1.784, -13.82], [-0.156, 4.86, -13.772], [-2.509, 0.339, -13.59], [-2.488, 3.26, -13.556], [-4.639, 4.687, -13.07], [-4.693, 4.342, -11.086], [-7.6, 1.675, -10.984], [-4.59, 1.756, -10.966], [-7.614, 4.202, -10.942], [-10.6, 1.652, -10.931], [-2.96, 2.867, -10.872], [-10.628, 4.182, -10.922], [-1.455, 4.168, -10.881], [-1.454, 1.619, -10.873], [-6.129, 2.946, -10.712], [-9.118, 2.931, -10.729], [-12.107, 2.887, -10.699], [-7.607, 0.044, -10.078], [-4.582, 0.122, -10.056], [-10.623, 0.016, -10.05], [-1.5, -0.011, -10.007], [-3.066, 0.045, -9.019], [-6.092, 0.081, -9.006], [-9.103, 0.045, -8.994], [-12.125, 0.032, -8.97], [-3.052, 2.934, -8.909], [-6.073, 2.947, -8.825], [-9.103, 2.91, -8.812], [-12.131, 2.896, -8.797], [-1.54, 2.937, -7.854], [-4.534, 2.953, -7.832], [-7.588, 2.952, -7.791], [-10.619, 2.94, -7.781], [-3.04, 5.762, -7.055], [-6.074, 5.764, -7.053], [-9.11, 5.758, -7.048], [0.002, 5.744, -7.044], [-1.532, 4.55, -6.975], [-4.555, 4.562, -6.96], [-7.587, 4.564, -6.935], [-10.622, 4.552, -6.92], [-1.536, 1.343, -6.879], [-4.552, 1.35, -6.878], [-7.587, 1.344, -6.86], [-10.625, 1.332, -6.85], [-3.038, 0.164, -5.034], [-0.011, 0.162, -5.036], [-9.108, 0.167, -5.025], [-6.066, 0.166, -5.033], [-3.038, 2.77, -4.931], [0.0, 2.77, -4.931], [-9.115, 2.77, -4.931], [-6.076, 2.77, -4.931], [-1.519, 1.561, -4.864], [-10.634, 1.561, -4.864], [-7.596, 1.561, -4.864], [-4.557, 1.561, -4.864], [-3.038, 4.38, -4.054], [0.0, 4.38, -4.054], [-9.115, 4.38, -4.054], [-6.076, 4.38, -4.054], [-1.519, 4.423, -3.02], [-10.634, 4.423, -3.02], [-7.596, 4.423, -3.02], [-4.557, 4.423, -3.02], [-1.519, 1.426, -2.931], [-10.634, 1.426, -2.931], [-7.596, 1.426, -2.931], [-4.557, 1.426, -2.931], [0.0, 1.469, -1.897], [-9.115, 1.469, -1.897], [-6.076, 1.469, -1.897], [-3.038, 1.469, -1.897], [-1.519, 4.288, -1.087], [-10.634, 4.288, -1.087], [-7.596, 4.288, -1.087], [-4.557, 4.288, -1.087], [0.0, 3.079, -1.02], [-9.115, 3.079, -1.02], [-6.076, 3.079, -1.02], [-3.038, 3.079, -1.02], [0.0, 5.69, -0.913], [-9.115, 5.69, -0.913], [-6.076, 5.69, -0.913], [-3.038, 5.69, -0.913], [-1.519, 4.504, 0.913], [-10.634, 4.504, 0.913], [-7.596, 4.504, 0.913], [-4.557, 4.504, 0.913], [-1.519, 1.308, 1.02], [-10.634, 1.308, 1.02], [-7.596, 1.308, 1.02], [-4.557, 1.308, 1.02], [0.0, 0.099, 1.087], [-9.115, 0.099, 1.087], [-6.076, 0.099, 1.087], [-3.038, 0.099, 1.087], [-1.519, 2.918, 1.897], [-10.634, 2.918, 1.897], [-7.596, 2.918, 1.897], [-4.557, 2.918, 1.897], [0.0, 2.961, 2.931], [-9.115, 2.961, 2.931], [-6.076, 2.961, 2.931], [-3.038, 2.961, 2.931], [0.0, 5.772, 3.02], [-9.115, 5.772, 3.02], [-6.076, 5.772, 3.02], [-3.038, 5.772, 3.02], [-10.634, 0.006, 4.054], [-7.596, 0.006, 4.054], [-4.557, 0.006, 4.054], [-1.519, 0.006, 4.054], [0.0, 2.826, 4.864], [-9.115, 2.826, 4.864], [-6.076, 2.826, 4.864], [-3.038, 2.826, 4.864], [-10.634, 1.616, 4.931], [-7.596, 1.616, 4.931], [-4.557, 1.616, 4.931], [-1.519, 1.616, 4.931], [-10.634, 4.224, 5.04], [-7.601, 4.223, 5.039], [-4.566, 4.224, 5.034], [-1.512, 4.227, 5.044], [-3.055, 3.053, 6.86], [-6.084, 3.045, 6.872], [-9.116, 3.037, 6.88], [-12.139, 3.04, 6.886], [-3.054, 5.653, 6.944], [-6.085, 5.636, 6.969], [-9.117, 5.639, 6.968], [-12.142, 5.646, 6.991], [-1.523, 4.453, 7.044], [-4.557, 4.44, 7.043], [-7.603, 4.434, 7.043], [-10.636, 4.433, 7.053], [-6.077, 1.446, 7.817], [-3.055, 1.454, 7.816], [-9.14, 1.439, 7.84], [-12.136, 1.45, 7.876], [-1.542, 1.488, 8.83], [-4.572, 1.498, 8.862], [-7.6, 1.468, 8.851], [-10.616, 1.452, 8.925], [-1.547, 4.33, 8.966], [-4.562, 4.344, 8.996], [-7.599, 4.308, 9.0], [-10.607, 4.317, 9.012], [-0.019, 4.371, 9.997], [-3.038, 4.344, 10.052], [-6.077, 4.408, 10.02], [-9.105, 4.24, 10.059], [-7.598, 1.413, 10.734], [-1.546, 1.476, 10.749], [-4.508, 1.413, 10.791], [-0.059, 0.195, 10.851], [-0.052, 2.76, 10.897], [-6.077, 0.243, 10.908], [-3.025, 0.163, 10.946], [-3.063, 2.718, 10.946], [-10.722, 1.483, 10.906], [-9.085, 2.617, 10.997], [-6.083, 2.823, 11.062], [-9.018, 5.816, 11.103], [-5.62, 3.297, 12.987], [-9.233, 5.361, 13.082], [-11.414, 0.987, 13.568], [-11.517, 3.829, 13.583], [-1.788, 2.254, 13.902], [-1.513, 5.341, 13.866], [-4.458, 1.226, 13.965], [-6.704, 5.238, 14.243], [-3.813, 4.29, 14.501], [-8.966, 3.698, 15.054], [-6.773, 2.103, 14.944], [-9.105, 0.87, 15.279], [-11.486, 2.482, 15.806], [-11.729, 5.305, 16.045], [-2.465, 0.492, 16.152], [-1.846, 3.433, 16.571], [-4.487, 2.382, 16.771], [-4.709, 5.171, 16.922], [-6.987, 3.711, 17.176], [-6.986, 0.802, 17.224], [-9.39, 5.099, 17.465], [-9.598, 2.354, 17.656], [-0.355, 1.394, 17.952], [-11.805, 4.129, 18.552], [-2.351, 5.243, 18.773], [-2.661, 2.341, 18.91], [-4.995, 3.808, 19.294], [-4.968, 0.826, 19.239], [-7.345, 2.311, 19.527], [-7.683, 5.186, 19.566], [-10.404, 0.491, 19.664], [-9.748, 3.219, 20.349], [-0.394, 2.304, 20.658], [-0.617, 5.277, 20.835], [-2.917, 3.792, 21.216], [-2.925, 0.92, 21.26], [-5.262, 5.264, 21.659], [-5.586, 2.22, 21.605], [-8.256, 1.152, 21.748], [-7.642, 4.147, 22.121]]}}, {"contact_face": "(110)", "contact_strains_percent": [3.9, 2.8], "area_angstrom2": 52.9, "formula": "Au34Ga48O72Zn12", "electron_barrier_eV": 0.64, "hole_barrier_eV": 3.55, "interface_energy_J_per_m2": 1.3, "k_mesh": [6, 4, 1], "largest_force_eV_per_angstrom": 0.064, "relaxation_settled": true, "thickest_mixed_layer_angstrom": 0.0, "contact_atoms": 46, "contact_atoms_over_3.6_angstrom_from_the_semiconductors": 34, "structure_from_the_learned_potential": {"lattice_angstrom": [[0.0, 5.808, 0.0], [-9.115, 0.0, 0.0], [-3.843, 1.106, 40.377]], "species": ["Au", "Zn", "Au", "Au", "Au", "Zn", "Au", "Au", "Au", "Au", "Zn", "O", "O", "O", "Ga", "O", "O", "O", "Ga", "Ga", "Ga", "Ga", "Ga", "O", "O", "O", "O", "O", "O", "Ga", "Ga", "Ga", "Ga", "Ga", "Ga", "O", "O", "O", "O", "O", "O", "O", "O", "O", "O", "O", "O", "Ga", "Ga", "Ga", "Ga", "Ga", "Ga", "O", "O", "O", "O", "O", "O", "Ga", "Ga", "Ga", "Ga", "Ga", "Ga", "O", "O", "O", "O", "O", "O", "O", "O", "O", "O", "O", "O", "Ga", "Ga", "Ga", "Ga", "Ga", "Ga", "O", "O", "O", "O", "O", "O", "Ga", "Ga", "Ga", "Ga", "Ga", "Ga", "O", "O", "O", "O", "O", "O", "O", "O", "O", "O", "O", "O", "Ga", "Ga", "Ga", "Ga", "Ga", "Ga", "O", "O", "O", "O", "O", "O", "Ga", "Ga", "Ga", "Ga", "Ga", "O", "Ga", "O", "O", "O", "O", "O", "Zn", "Au", "Au", "Au", "Au", "Zn", "Au", "Au", "Au", "Zn", "Au", "Au", "Zn", "Au", "Au", "Au", "Au", "Zn", "Au", "Au", "Zn", "Au", "Au", "Au", "Au", "Zn", "Au", "Au", "Zn", "Au", "Au", "Au", "Au", "Zn", "Au"], "cartesian_positions_angstrom": [[-1.851, 3.483, -16.035], [-8.515, 4.606, -15.944], [-8.654, 1.574, -15.795], [-5.726, 0.161, -14.547], [-5.712, 3.03, -14.507], [-3.55, 4.556, -14.29], [-3.314, 1.65, -14.331], [-1.209, -0.153, -14.02], [-7.839, 4.49, -13.531], [-0.803, 2.688, -13.539], [-7.61, 1.426, -13.214], [-7.545, 1.606, -11.144], [-4.552, 1.689, -11.01], [-4.545, 4.226, -10.996], [-0.052, 2.966, -10.813], [-7.569, 4.174, -10.956], [-1.56, 1.681, -10.965], [-1.563, 4.225, -10.946], [-6.019, 2.958, -10.727], [-3.058, 2.949, -10.7], [-4.548, 0.057, -10.084], [-7.581, 0.025, -10.064], [-1.529, 0.052, -10.052], [-9.099, 0.072, -9.053], [-6.069, 0.066, -9.043], [-3.049, 0.069, -9.022], [-9.104, 2.893, -8.907], [-6.076, 2.894, -8.855], [-3.051, 2.914, -8.825], [-1.502, 2.937, -7.833], [-7.607, 2.941, -7.827], [-4.566, 2.941, -7.786], [-9.112, 5.768, -7.054], [-6.078, 5.766, -7.05], [-3.036, 5.756, -7.053], [-1.506, 4.562, -7.013], [-7.597, 4.564, -7.009], [-4.565, 4.565, -6.978], [-1.508, 1.344, -6.896], [-7.598, 1.346, -6.894], [-4.563, 1.339, -6.879], [-3.032, 0.154, -5.067], [0.001, 0.155, -5.064], [-6.083, 0.155, -5.062], [-3.038, 2.77, -4.931], [0.0, 2.77, -4.931], [-6.076, 2.77, -4.931], [-1.519, 1.561, -4.864], [-7.596, 1.561, -4.864], [-4.557, 1.561, -4.864], [-3.038, 4.38, -4.054], [0.0, 4.38, -4.054], [-6.076, 4.38, -4.054], [-1.519, 4.423, -3.02], [-7.596, 4.423, -3.02], [-4.557, 4.423, -3.02], [-1.519, 1.426, -2.931], [-7.596, 1.426, -2.931], [-4.557, 1.426, -2.931], [0.0, 1.469, -1.897], [-6.076, 1.469, -1.897], [-3.038, 1.469, -1.897], [-1.519, 4.288, -1.087], [-7.596, 4.288, -1.087], [-4.557, 4.288, -1.087], [0.0, 3.079, -1.02], [-6.076, 3.079, -1.02], [-3.038, 3.079, -1.02], [0.0, 5.69, -0.913], [-6.076, 5.69, -0.913], [-3.038, 5.69, -0.913], [-1.519, 4.504, 0.913], [-7.596, 4.504, 0.913], [-4.557, 4.504, 0.913], [-1.519, 1.308, 1.02], [-7.596, 1.308, 1.02], [-4.557, 1.308, 1.02], [0.0, 0.099, 1.087], [-6.076, 0.099, 1.087], [-3.038, 0.099, 1.087], [-1.519, 2.918, 1.897], [-7.596, 2.918, 1.897], [-4.557, 2.918, 1.897], [0.0, 2.961, 2.931], [-6.076, 2.961, 2.931], [-3.038, 2.961, 2.931], [0.0, 5.772, 3.02], [-6.076, 5.772, 3.02], [-3.038, 5.772, 3.02], [-7.596, 0.006, 4.054], [-4.557, 0.006, 4.054], [-1.519, 0.006, 4.054], [0.0, 2.826, 4.864], [-6.076, 2.826, 4.864], [-3.038, 2.826, 4.864], [-7.596, 1.616, 4.931], [-4.557, 1.616, 4.931], [-1.519, 1.616, 4.931], [-7.602, 4.233, 5.069], [-4.551, 4.232, 5.063], [-1.52, 4.232, 5.065], [-6.07, 3.048, 6.88], [-3.035, 3.039, 6.894], [-0.011, 3.042, 6.897], [-6.069, 5.628, 6.982], [-3.037, 5.629, 7.011], [-0.014, 5.631, 7.017], [-7.599, 4.438, 7.054], [-4.557, 4.429, 7.051], [-1.523, 4.426, 7.055], [-6.068, 1.446, 7.788], [-3.026, 1.445, 7.827], [-0.016, 1.45, 7.835], [-7.582, 1.469, 8.826], [-4.557, 1.49, 8.855], [-1.531, 1.49, 8.908], [-7.585, 4.312, 9.022], [-4.563, 4.316, 9.044], [-1.535, 4.31, 9.055], [-9.104, 4.333, 10.055], [-3.052, 4.36, 10.067], [-6.085, 4.328, 10.083], [-7.577, 1.437, 10.703], [-4.616, 1.428, 10.726], [-9.071, 0.158, 10.949], [-1.469, 1.419, 10.813], [-9.076, 2.703, 10.967], [-3.064, 0.209, 10.961], [-6.088, 0.159, 10.993], [-6.084, 2.696, 11.009], [-3.091, 2.778, 11.146], [-3.032, 2.961, 13.209], [-2.821, 5.689, 13.526], [-0.736, 1.675, 13.539], [-0.344, 4.509, 14.03], [-7.346, 2.711, 14.349], [-7.108, 5.601, 14.318], [-4.925, 4.195, 14.556], [-4.95, 1.328, 14.517], [-2.049, 2.749, 15.785], [-2.181, 5.531, 15.945], [-8.833, 0.85, 16.032], [-8.616, 3.823, 16.776], [-6.005, 2.716, 16.721], [-6.273, 5.593, 16.928], [-3.825, 4.137, 17.484], [-3.797, 1.236, 17.439], [-1.034, 5.694, 18.356], [-1.375, 2.656, 18.352], [-7.798, 1.728, 18.502], [-7.593, 4.572, 19.312], [-5.035, 5.612, 19.409], [-5.303, 2.714, 19.556], [-2.663, 4.161, 20.169], [-2.756, 1.271, 20.227], [-0.125, 2.716, 20.82], [-0.392, 5.628, 20.975], [-6.956, 0.858, 21.065], [-6.743, 3.704, 21.871], [-4.062, 2.778, 22.028], [-4.399, 5.556, 22.019], [-1.621, 4.195, 22.951], [-1.58, 1.295, 22.911], [-8.261, 5.637, 23.463], [-8.522, 2.732, 23.674], [-5.945, 1.609, 23.608]]}, "structure_relaxed_in_r2scan": {"lattice_angstrom": [[0.0, 5.808, 0.0], [-9.115, 0.0, 0.0], [-3.896, 1.193, 40.266]], "species": ["Au", "Zn", "Au", "Au", "Au", "Zn", "Au", "Au", "Au", "Au", "Zn", "O", "O", "O", "Ga", "O", "O", "O", "Ga", "Ga", "Ga", "Ga", "Ga", "O", "O", "O", "O", "O", "O", "Ga", "Ga", "Ga", "Ga", "Ga", "Ga", "O", "O", "O", "O", "O", "O", "O", "O", "O", "O", "O", "O", "Ga", "Ga", "Ga", "Ga", "Ga", "Ga", "O", "O", "O", "O", "O", "O", "Ga", "Ga", "Ga", "Ga", "Ga", "Ga", "O", "O", "O", "O", "O", "O", "O", "O", "O", "O", "O", "O", "Ga", "Ga", "Ga", "Ga", "Ga", "Ga", "O", "O", "O", "O", "O", "O", "Ga", "Ga", "Ga", "Ga", "Ga", "Ga", "O", "O", "O", "O", "O", "O", "O", "O", "O", "O", "O", "O", "Ga", "Ga", "Ga", "Ga", "Ga", "Ga", "O", "O", "O", "O", "O", "O", "Ga", "Ga", "Ga", "Ga", "Ga", "O", "Ga", "O", "O", "O", "O", "O", "Zn", "Au", "Au", "Au", "Au", "Zn", "Au", "Au", "Au", "Zn", "Au", "Au", "Zn", "Au", "Au", "Au", "Au", "Zn", "Au", "Au", "Zn", "Au", "Au", "Au", "Au", "Zn", "Au", "Au", "Zn", "Au", "Au", "Au", "Au", "Zn", "Au"], "cartesian_positions_angstrom": [[-1.85, 3.422, -16.078], [-8.508, 4.526, -15.919], [-8.668, 1.51, -15.784], [-5.558, 0.142, -14.382], [-5.566, 3.004, -14.225], [-3.353, 4.546, -14.244], [-3.189, 1.619, -14.278], [-1.011, -0.085, -13.906], [-7.696, 4.516, -13.508], [-0.71, 2.813, -13.556], [-7.554, 1.434, -13.201], [-7.548, 1.615, -11.089], [-4.55, 1.696, -10.945], [-4.542, 4.225, -10.94], [-0.058, 2.974, -10.841], [-7.573, 4.175, -10.89], [-1.566, 1.689, -10.914], [-1.576, 4.229, -10.894], [-6.027, 2.961, -10.738], [-3.056, 2.949, -10.688], [-4.553, 0.059, -10.066], [-7.587, 0.032, -10.047], [-1.538, 0.059, -10.037], [-9.108, 0.075, -9.017], [-6.073, 0.069, -9.005], [-3.055, 0.072, -8.982], [-9.111, 2.898, -8.891], [-6.078, 2.9, -8.837], [-3.057, 2.921, -8.794], [-1.502, 2.942, -7.836], [-7.612, 2.947, -7.838], [-4.574, 2.944, -7.781], [-9.116, 5.768, -7.055], [-6.083, 5.764, -7.05], [-3.041, 5.753, -7.049], [-1.509, 4.558, -6.974], [-7.603, 4.56, -6.974], [-4.571, 4.561, -6.936], [-1.512, 1.346, -6.873], [-7.6, 1.35, -6.875], [-4.568, 1.338, -6.855], [-3.034, 0.162, -5.039], [-0.001, 0.163, -5.036], [-6.088, 0.164, -5.033], [-3.038, 2.77, -4.931], [0.0, 2.77, -4.931], [-6.076, 2.77, -4.931], [-1.519, 1.561, -4.864], [-7.596, 1.561, -4.864], [-4.557, 1.561, -4.864], [-3.038, 4.38, -4.054], [0.0, 4.38, -4.054], [-6.076, 4.38, -4.054], [-1.519, 4.423, -3.02], [-7.596, 4.423, -3.02], [-4.557, 4.423, -3.02], [-1.519, 1.426, -2.931], [-7.596, 1.426, -2.931], [-4.557, 1.426, -2.931], [0.0, 1.469, -1.897], [-6.076, 1.469, -1.897], [-3.038, 1.469, -1.897], [-1.519, 4.288, -1.087], [-7.596, 4.288, -1.087], [-4.557, 4.288, -1.087], [0.0, 3.079, -1.02], [-6.076, 3.079, -1.02], [-3.038, 3.079, -1.02], [0.0, 5.69, -0.913], [-6.076, 5.69, -0.913], [-3.038, 5.69, -0.913], [-1.519, 4.504, 0.913], [-7.596, 4.504, 0.913], [-4.557, 4.504, 0.913], [-1.519, 1.308, 1.02], [-7.596, 1.308, 1.02], [-4.557, 1.308, 1.02], [0.0, 0.099, 1.087], [-6.076, 0.099, 1.087], [-3.038, 0.099, 1.087], [-1.519, 2.918, 1.897], [-7.596, 2.918, 1.897], [-4.557, 2.918, 1.897], [0.0, 2.961, 2.931], [-6.076, 2.961, 2.931], [-3.038, 2.961, 2.931], [0.0, 5.772, 3.02], [-6.076, 5.772, 3.02], [-3.038, 5.772, 3.02], [-7.596, 0.006, 4.054], [-4.557, 0.006, 4.054], [-1.519, 0.006, 4.054], [0.0, 2.826, 4.864], [-6.076, 2.826, 4.864], [-3.038, 2.826, 4.864], [-7.596, 1.616, 4.931], [-4.557, 1.616, 4.931], [-1.519, 1.616, 4.931], [-7.601, 4.224, 5.04], [-4.546, 4.222, 5.033], [-1.518, 4.223, 5.038], [-6.067, 3.046, 6.856], [-3.031, 3.035, 6.876], [-0.009, 3.04, 6.875], [-6.062, 5.631, 6.94], [-3.031, 5.632, 6.978], [-0.009, 5.634, 6.978], [-7.593, 4.44, 7.051], [-4.551, 4.428, 7.051], [-1.518, 4.425, 7.058], [-6.059, 1.44, 7.784], [-3.019, 1.438, 7.84], [-0.017, 1.444, 7.838], [-7.577, 1.463, 8.797], [-4.555, 1.483, 8.838], [-1.522, 1.484, 8.896], [-7.578, 4.311, 8.984], [-4.557, 4.315, 9.006], [-1.524, 4.31, 9.021], [-9.094, 4.323, 10.042], [-3.045, 4.35, 10.051], [-6.078, 4.323, 10.066], [-7.573, 1.433, 10.691], [-4.604, 1.421, 10.738], [-9.054, 0.155, 10.898], [-1.458, 1.409, 10.848], [-9.063, 2.692, 10.918], [-3.058, 0.205, 10.897], [-6.087, 0.156, 10.941], [-6.08, 2.687, 10.948], [-3.086, 2.766, 11.093], [-3.076, 2.928, 13.208], [-2.943, 5.638, 13.518], [-0.816, 1.534, 13.563], [-0.515, 4.427, 13.944], [-7.454, 2.714, 14.305], [-7.279, 5.61, 14.253], [-5.085, 4.2, 14.389], [-5.068, 1.346, 14.232], [-1.987, 2.796, 15.804], [-2.158, 5.589, 15.937], [-8.808, 0.878, 16.088], [-8.519, 3.867, 16.719], [-5.965, 2.72, 16.61], [-6.193, 5.694, 16.84], [-3.84, 4.175, 17.416], [-3.772, 1.291, 17.424], [-1.031, 5.696, 18.337], [-1.351, 2.673, 18.298], [-7.734, 1.788, 18.493], [-7.634, 4.619, 19.266], [-5.04, 5.626, 19.33], [-5.295, 2.797, 19.52], [-2.657, 4.184, 20.103], [-2.776, 1.298, 20.188], [-0.14, 2.684, 20.764], [-0.399, 5.665, 20.958], [-6.922, 0.863, 21.023], [-6.816, 3.692, 21.79], [-4.088, 2.809, 21.987], [-4.406, 5.599, 21.946], [-1.666, 4.202, 22.865], [-1.592, 1.317, 22.876], [-8.358, 5.6, 23.447], [-8.58, 2.779, 23.675], [-6.031, 1.622, 23.572]]}}], "notes_on_the_results": {"notes": ["the search could add or remove atoms at the chemical potentials given, as if from a reservoir, and the interface energy includes what that gained; had the two crystals been their only source, with pure elements left over, the same cells would give 1.38 J/m², or less if those elements reacted in turn", "the valence edge is the highest level on the k-mesh, without spin–orbit coupling, so the gap and the hole barrier may be a little over this method's converged values"]}, "run_times": ["structure search with the learned potential PET-MAD, 2 runs (166 to 213 atoms): 772 to 947 s each on 16 vCPUs (AMD EPYC).", "r²SCAN relaxation, 2 runs (166 to 213 atoms): 418 to 579 s each on 16 vCPUs (Intel Xeon).", "r²SCAN single point (213 atoms): 2,893 s on 16 vCPUs (Intel Xeon).", "r²SCAN single point (166 atoms): 526 s on 16 vCPUs (Intel Xeon)."]}